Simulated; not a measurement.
{"formula": "TiBr2", "space_group": "P-3m1", "property": "surface energy and band edges", "of": {"face": "(0 1 -1 2)", "termination": "Br, with Ti at 0.35 Å beneath it as cut"}, "method": {"name": "r²SCAN+U+rVV10 (U = 1.4 eV on Ti) on a slab, with HSE06 for the band edges that are marked so", "program": "dft", "known_error": "Magnets with a gap are untested, and on ten faces of other crystals ionisation energies were on average 0.8 eV too low in r²SCAN and 0.4 eV off in HSE06, and up to 1.7 and 1.1 too low. No slab in those tests had a U."}, "notes": ["Those differ slightly, which adds to the error of any difference between the runs, and can by itself fail a check.", "The slab was started in the crystal's magnetic order, and no other was tried at the face.", "Layers, chains or molecules can stay where the learned potential left them, with forces under the limit, so the outer atoms' moves are unsure.", "The moments are sizes, for each element's outermost atoms, however deep those lie. Each is within a sphere whose radius is about 0.4 of its atom's shortest bond, so a change in that bond at the face changes the value by that alone.", "The cut breaks 5.6 Ti–Br (2.71 Å) bonds per nm², for the two new faces together.", "In the slab's middle, the orbitals that have a U started from the crystal's own filling. Near its faces they went on from a thinner slab's, which had started from that too. The free atoms were slightly shaken. The outer ions' other fillings weren't searched, and one may lie lower.", "The slab is bare and stoichiometric. A learned potential (PET-OMat) chose its cut and starting positions, from which r²SCAN+U+rVV10 relaxed it, with its middle held. A reconstruction may have been missed.", "The remaining notes are on the crystal's structure and ground state.", "In our tests on five chlorides and bromides, the gap in r²SCAN with a U was up to 1.5 eV too narrow.", "r²SCAN+U+rVV10 can choose the wrong magnetic order, or give one to a crystal that really has none."], "caution": "Some of these results are doubtful; see the notes after them.", "structure": {"cell": {"a": 3.894, "c": 6.214}, "sites": [["Ti", "1a", 0, 0, 0], ["Br", "2d", "1/3", "2/3", 0.2443]], "relaxed_in": "r²SCAN+U+rVV10 (U = 1.4 eV on Ti)", "starting_structure": "a calculated one from the Materials Project", "slab": {"atoms": 48, "thickness_A": 18.3, "surface_cell": {"a": 7.78, "b": 9.19, "gamma": 90.0}}}, "values": {"surface_energy_J_per_m2": null, "ionisation_energy_eV": 4.98, "electron_affinity_eV": 2.87, "ionisation_energy_hse06_eV": 5.13, "electron_affinity_hse06_eV": 2.53, "gap_at_face_eV": 2.11, "tensile_surface_stress_averaged_over_directions_N_per_m": 0.2, "outer_atoms_move_out_from_slab_middle_A": {"Br": -0.02}, "moment_within_spheres_of_topmost_atoms_μB": {"Ti": 1.6}, "their_moment_within_spheres_in_the_crystal_μB": {"Ti": 1.61}}, "ground_state": {"method": "r²SCAN+U+rVV10", "program": "dft", "energy_above_hull_meV_per_atom": 0, "magnetic_order": "antiferromagnetic"}, "notes_on_the_results": {"notes": ["Relaxed in a learned potential, the crystal would itself distort in this face's cell. That may have lowered the surface energy by up to 0.14 J/m², so it isn't given as a value. The slab's free planes may have distorted too, so its other values are less sure.", "In HSE06 the crystal and the slab may have their open shells in different states, so its band edges are less sure.", "The remaining notes are on the crystal's structure and ground state.", "The lowest calculated mixture of competing phases rests on the fitted energy of Ti, with which that metal's compounds are usually off by 0.1 eV for each of its atoms, and seldom by over 0.3. Alloys and other metal-rich compounds of Ti are left out in r²SCAN+U+rVV10, and one of them might lower the mixture.", "In its magnetic order, a distortion strains the crystal by up to 0.4%, which is averaged out in the structure that is given."]}, "run_times": {"this_property": ["The learned potential PET-OMat, first guess at the structure, which DFT may not use (6 atoms): 9 s on 4 vCPUs (Intel Xeon).", "The learned potential PET-OMat, screening and relaxations of candidate slabs, 3 runs (at most 96 atoms): from 42 s (1 face) to 2.1 min (12 faces) on 16 vCPUs, summing to 3.6 min.", "r²SCAN+U+rVV10 relaxation in a fixed cell, 9 runs (spin-polarised): from 11 s (6 atoms, 84 k-points, 4 steps) to 8.7 min (24 atoms, 10 k-points, cell with vacuum, 13 steps) on 16 vCPUs (Intel Xeon), summing to 30 min.", "r²SCAN+U+rVV10 single point, 3 runs (6 atoms, spin-polarised): from 12 s (84 k-points) to 29 s (99 k-points) on 4 vCPUs (Intel Xeon), summing to 57 s.", "r²SCAN+U+rVV10 single point, 9 runs (spin-polarised, cell with vacuum): from 21 s (18 atoms, 8 k-points) to 2.0 min (48 atoms, 9 k-points) on 16 vCPUs (Intel Xeon), summing to 7.2 min.", "r²SCAN+U+rVV10 single point with band energies, 3 runs (spin-polarised, cell with vacuum): from 2.4 min (24 atoms, 18 k-points, bands at 35 k-points) to 2.7 min (48 atoms, 9 k-points, bands at 17 k-points) on 16 vCPUs (Intel Xeon), summing to 7.5 min.", "r²SCAN+U+rVV10 single point with band energies (6 atoms, 48 k-points, bands at 1 k-point, spin-polarised): 9 s on 4 vCPUs (Intel Xeon).", "HSE06 single point with band energies (6 atoms, 48 k-points, bands at 5 k-points, spin-polarised): 22 s on 16 vCPUs (AMD EPYC).", "PBEsol+U single point, 2 runs (6 atoms, 16 k-points, spin-polarised): 5 to 6 s each on 4 vCPUs (AMD EPYC).", "PBEsol+U search for the lowest filling of the orbitals (6 atoms, 16 k-points, spin-polarised, light settings): 10 s on 4 vCPUs (AMD EPYC).", "HSE06 single point with band energies (6 atoms, 48 k-points, bands at 5 k-points, spin-polarised): 2.6 min on 16 vCPUs (AMD EPYC).", "HSE06 single point, 3 runs (spin-polarised, cell with vacuum): from 13 min (18 atoms, 8 k-points) to 34 min (30 atoms, 4 k-points) on 16 vCPUs (Intel Xeon), summing to 62 min.", "Together these used 30 vCPU-hours.", "These runs were for 3 cuts of its faces together."]}}